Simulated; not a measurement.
{"kind": "the pinning of a ferroelectric domain wall by a point defect", "material": "ZrO₂", "phase": "the polar orthorhombic phase (Pca2₁), with its long axis a, its polar and spacer layers of oxygen stacked along b, and its polar axis c. Its non-polar parent is taken as the cubic fluorite", "condition": "on its own relaxed lattice", "wall": "180° wall on (100), with the tetragonal pattern reversed and the polar layers in register", "domains": "B is A under the operation (a,b,−c) about a cation's site of the cubic fluorite. The tetragonal pattern is the oxygen columns' alternating shift along a.", "route": "As the wall moves, the threefold oxygens pass through the cations' plane, into the next tetrahedron along c.", "defect": "La in place of Zr paired with a vacancy of O, with a charge of +1", "site": "at (0, 0, 0) and (0.25, −0.25, 0.25) of the non-polar parent's cell. The oxygen's site has 3 cation neighbours in A and 3 in B", "method": "Plane-wave PAW DFT at 0 K, with no applied field and no zero-point energy, in our DFT code, whose builds are named with the runs below. The main method is r²SCAN+rVV10, on whose forces the structures were relaxed. The periodic cell has 192 sites and two walls, and is 42 Å long. Its vectors are held at the clean cell's, midway through a step. The defect repeats every 7.2 Å along the wall, one to 51 Å², and every energy is for that area. A uniform background balances its charge, with no correction. Its images make a charged sheet, whose field can attract a wall that is more polarisable than a domain. One wall was put at 6 places, 2.6 Å apart. At each, the defect began on its own site, wherever the switching had carried that, and its diffusion wasn't searched. Deep in a domain the defect lies 12.5 Å or more from either wall. Each time DFT relaxed it, the learned potential PET-MAD then relaxed 11 shaken copies, and DFT tried the lowest other forms that it found, and those from the wall's other places, if any. PET-MAD also relaxed up to 26 starts each time with one nearby oxygen moved by about 1 Å. DFT tried up to three low forms from those, and any like forms from the other places, short of a hop, which lowered none of the structures. Switching carries one part of the defect along, and a wall that leaves it behind wasn't calculated. A wall's stated distance leaves out any slide or lean of under a fifth of a step. At its lowest place, the host's moves and any empty site count from a clean cell whose wall lies only about there, which can shift them by 0.1 Å or more. A climbing elastic band joins each place to the next. It began on the clean wall's path, and on another too where PET-MAD found a lower one from other orders of the moving rows. The values in r²SCAN, PBEsol, LDA and HSE06 are single points on the main method's structures, stretched to each one's own lattice, which tend to agree better than separate relaxations would. Our DFT code's energies are on a shifted 2×2×1 k-mesh, at a cutoff of 540 eV (510 in HSE06). Its search for lower electronic states was on for each of those points, which were closed shells, without spin.", "numerical_checks": "For 55 cases in AlN, GaN and ZnO, a cell of 1.5 or 2 times the area, with longer columns, changed 54 bindings by 0.012 eV on average (7% of their mean size, and 0.15 eV at most, though some under 0.04 eV rose by half or more), and one by 0.22 eV, or 46% (GaN's N vacancy with a charge of +3, which took another form in the wider cell). But the barrier through the defect, less the clean wall's, fell in 46 of the 47 that have one, on average by about 100% of its mean size, and in nine enough to change its sign. For three defects in PbTiO₃, at 2.25 times the area, those two changes were 27% and 87%. For six at HfO₂'s Pbca wall, at twice the area, they were 7% and 104%, and for a charged vacancy the second changed sign. At another of HfO₂'s (010) walls three bindings fell by 8 to 38%, most for a charged vacancy that had held the wall partway through a step. So barriers, and such bindings, hold only for the cell that is named. Other walls of fluorites, and the niobates, hadn't been compared so. In 16 cases VASP's bindings on the same structures differed by 4% on average. Three times as many shaken copies changed none of 15 defects in AlN, HfO₂ and PbTiO₃ by over 1 meV, but shakes can miss a lower form altogether. Only fluorites can have had such starts, and the method says if they did. ", "series": ["The 180° wall on (100), with the tetragonal pattern reversed and the polar layers in register, moving so that the threefold oxygens pass through the cations' plane, into the next tetrahedron along c, in ZrO₂, on its own relaxed lattice, with a defect at (0, 0, 0) and (0.25, −0.25, 0.25) of the non-polar parent's cell, in a supercell of 192 sites, changing the defect", "The 180° wall on (100), with the tetragonal pattern reversed and the polar layers in register, moving so that the threefold oxygens pass through the cations' plane, into the next tetrahedron along c, with La in place of a cation paired with a vacancy of O, with a charge of +1, at (0, 0, 0) and (0.25, −0.25, 0.25) of the non-polar parent's cell, in a supercell of 192 sites, changing the crystal"], "lab_check": "No measured wall energy, barrier or binding energy was found for HfO₂ or ZrO₂, so these values are unchecked. Of the first twelve 180° walls calculated in Hf₀.₅Zr₀.₅O₂, the main method's lowest is the one that is locally Pbca, which is the one that has been imaged (PMC8814215). That is a weak test, since earlier calculations agree. A preprint's line scans find more La at two of HfO₂'s walls than in the domains (arXiv:2603.15041), and our mark, set beforehand, was that La paired with a vacancy binds by over 0.05 eV at more than half of the walls. It does so at four of the six that were calculated, one of them by only 0.07 eV, and the other two give no binding, since the vacancy hops. That too is weak, as it tests only a sign, and our rule for telling a hop was settled after those runs.", "doubts": ["Some of these results are doubtful; see the notes after them."], "frame": "The wall lies in the xy plane, with the domain A above it and B below, and a step moves it upwards, so that B grows. From the non-polar parent, A's cations are shifted against its anions towards +x, and B's towards −x, and at a 90° wall both towards +z as well. A row is a line of atoms along x.", "meanings": "The binding energy is how far the lowest of the wall's places lies below the defect deep in the domain that it prefers. It's about zero or negative for a defect that repels the wall. It's counted from the named site, and another may be far lower even in a domain.", "binding_energy_eV": {"r²SCAN+rVV10": 1.356, "r²SCAN": 1.432, "PBEsol": 1.297, "LDA": 1.277, "HSE06": 1.56}, "energy_deep_in_B_less_that_deep_in_A_eV": {"r²SCAN+rVV10": -0.004, "r²SCAN": -0.002, "PBEsol": -0.003, "LDA": -0.005, "HSE06": -0.001}, "clean_wall's_barrier_eV": {"r²SCAN+rVV10": 0.077, "r²SCAN": 0.071, "PBEsol": 0.086, "LDA": 0.103, "HSE06": 0.079}, "agreement": "The methods agree on the sign of the defect's binding energy to the wall, and span 18% of the largest value.", "as_the_wall_passes": {"states": ["defect deep in A", "wall 7.3 Å below the pair's middle", "top of band 1", "wall 4.6 Å below the pair's middle", "top of band 2", "wall 0.6 Å above the pair's middle", "top of band 3", "wall 4.7 Å above the pair's middle, after a hop", "defect deep in B"], "energies_eV": {"r²SCAN+rVV10": [0.0, 0.008, 0.111, 0.006, 0.017, -1.36, -0.028, -0.915, -0.004], "r²SCAN": [0.0, 0.01, 0.101, 0.004, 0.009, -1.434, -0.082, -0.998, -0.002], "PBEsol": [0.0, 0.01, 0.116, 0.017, 0.038, -1.3, -0.053, -0.882, -0.003], "LDA": [0.0, 0.009, 0.138, 0.025, 0.067, -1.282, -0.004, -0.817, -0.005], "HSE06": [0.0, 0.012, 0.107, 0.007, 0.012, -1.561, -0.12, -1.104, -0.001]}}, "in_r²SCAN+rVV10": {"clean_wall_energy_mJ_per_m2": 232, "single_domain": {"lattice_Å": {"a": 5.271, "b": 5.06, "c": 5.083}, "change_of_polarisation_as_the_wall_passes_by_Berry_phases_µC_per_cm2": 132.8}, "deep_in_A": {"La in place of Zr": {"distances_to_the_nearest_counter_ions_Å": [2.19, 2.23, 2.41, 2.41, 2.45, 2.45, 2.98, 3.14], "Bader_charge": 2.11}, "a vacancy of O": {"distances_of_the_nearest_counter_ions_from_the_empty_site_Å": [2.25, 2.25, 2.33, 3.3]}, "from_the_first_part_to_the_second_Å": [0.76, -0.9, 1.92], "furthest_move_of_a_host_atom": "O, by 0.37 Å"}, "deep_in_B": {"La in place of Zr": {"distances_to_the_nearest_counter_ions_Å": [2.19, 2.23, 2.41, 2.41, 2.44, 2.45, 2.98, 3.14], "Bader_charge": 2.11}, "a vacancy of O": {"distances_of_the_nearest_counter_ions_from_the_empty_site_Å": [2.25, 2.26, 2.33, 3.3]}, "from_the_first_part_to_the_second_Å": [-0.76, -0.9, 1.93], "furthest_move_of_a_host_atom": "O, by 0.37 Å"}, "at_the_lowest_of_the_wall's_places": {"La in place of Zr": {"distances_to_the_nearest_counter_ions_Å": [2.22, 2.27, 2.39, 2.4, 2.42, 2.52, 2.78, 2.95], "Bader_charge": 2.13}, "a vacancy of O": {"distances_of_the_nearest_counter_ions_from_the_empty_site_Å": [2.17, 2.19, 2.5, 3.08]}, "from_the_first_part_to_the_second_Å": [0.32, -0.79, 2.02], "furthest_move_of_a_host_atom": "O, by 0.86 Å"}}, "from_the_last_filled_level_to_the_first_empty_one_on_the_k-mesh_deep_in_A_deep_in_B_and_at_the_lowest_place_eV": {"about": "The charged sheet bends the bands across this cell, which can narrow these by 1 eV or more, and in a squat cell its images can widen them. So they're neither the crystal's gap nor a lone defect's level.", "r²SCAN+rVV10": [2.67, 2.71, 3.83], "HSE06": [3.7, 3.75, 4.88], "with_the_walls_and_no_defect": {"r²SCAN+rVV10": 4.28, "HSE06": 5.4}}, "structure_in_r²SCAN+rVV10": {"about": "The atoms within 3.9 Å of the first-named part of the defect at the lowest of the wall's places, in Å from it.", "atoms": ["La 0.000 0.000 0.000", "O -0.498 -2.100 -0.531", "O 1.387 1.136 -1.388", "O -1.296 1.258 -1.563", "O -1.304 1.384 1.458", "O 1.819 -1.111 1.138", "O 1.388 1.615 1.357", "O -2.621 -0.773 0.498", "O 1.820 -1.524 -1.757", "O -0.605 -0.915 -3.208", "O -0.621 3.359 -0.476", "Zr -2.513 2.437 -0.167", "Zr 0.098 2.448 -2.556", "Zr 2.644 2.356 -0.198", "Zr -2.613 0.033 2.443", "Zr 2.601 0.091 2.540", "Zr -2.438 -2.704 -0.198", "Zr 0.035 2.416 2.764", "Zr 2.569 -2.623 -0.167", "Zr 0.041 -2.714 -2.484", "Zr -2.480 0.082 -2.867", "O -1.620 -1.632 3.019", "Zr 2.568 0.073 -2.854"]}, "notes_on_the_results": {"doubts": ["In 1 of the 9 states, which are marked below, an atom has entered the vacancy's cage of counter-ions or gone over halfway to its site, or lies over 1.8 Å off the clean wall's path. Their energies include that hop, so no binding, barrier or difference between the domains is given that would rest on them.", "At 3 of its places the flat wall was no minimum, and all or part of it moved with no barrier."]}, "run_times": ["r²SCAN+rVV10 relaxation of the unit cell in our DFT code, with starts or steps proposed by the learned potential PET-MAD, and its Berry phases (12 atoms): 42 s on 8 vCPUs (AMD EPYC).", "r²SCAN+rVV10 relaxations and elastic bands of a clean wall in our DFT code, with starts or steps proposed by the learned potential PET-MAD and a rough term for long-range fields (96 atoms): 1,912 s on 16 vCPUs (Intel Xeon).", "r²SCAN+rVV10 single points in our DFT code, with a search for lower electronic states, 3 runs (96 to 192 atoms): 589 to 2,226 s each on 16 vCPUs (Intel Xeon).", "r²SCAN+rVV10 relaxations and elastic bands of the clean wall in the defect's cell, in our DFT code, with starts or steps proposed by the learned potential PET-MAD (192 atoms): 2,374 s on 32 vCPUs (AMD EPYC).", "r²SCAN+rVV10 relaxations of the defect with the wall at one place, in our DFT code, with starts or steps proposed by the learned potential PET-MAD, 8 runs (191 atoms): 262 to 762 s each on 16 vCPUs (AMD EPYC, Intel Xeon).", "r²SCAN+rVV10 relaxations in our DFT code, where the defect's forms at the wall's places differed, from each other's (191 atoms): 3,583 s on 16 vCPUs (Intel Xeon).", "a search by the learned potential PET-MAD for forms of the defect with one anion moved far, and r²SCAN+rVV10 relaxations in our DFT code of any low ones, 8 runs (191 atoms): 253 to 656 s each on 16 vCPUs (AMD EPYC, Intel Xeon).", "r²SCAN+rVV10 elastic bands of one step of the wall, in our DFT code, with starts or steps proposed by the learned potential PET-MAD, 3 runs (191 atoms): 1,052 to 1,586 s each on 16 vCPUs (AMD EPYC).", "r²SCAN relaxation of the unit cell in our DFT code, with starts or steps proposed by the learned potential PET-MAD, and its Berry phases (12 atoms): 49 s on 8 vCPUs (AMD EPYC).", "r²SCAN single points in our DFT code, with a search for lower electronic states, 2 runs (191 to 192 atoms): 1,275 to 1,318 s each on 16 vCPUs (Intel Xeon).", "PBEsol relaxation of the unit cell in our DFT code, with starts or steps proposed by the learned potential PET-MAD, and its Berry phases (12 atoms): 51 s on 8 vCPUs (AMD EPYC).", "PBEsol single points in our DFT code, with a search for lower electronic states, 2 runs (191 to 192 atoms): 203 to 380 s each on 16 vCPUs (AMD EPYC, Intel Xeon).", "LDA relaxation of the unit cell in our DFT code, with starts or steps proposed by the learned potential PET-MAD, and its Berry phases (12 atoms): 42 s on 8 vCPUs (AMD EPYC).", "LDA single points in our DFT code, with a search for lower electronic states, 2 runs (191 to 192 atoms): 201 to 384 s each on 16 vCPUs (AMD EPYC, Intel Xeon).", "HSE06 relaxation of the unit cell in our DFT code, with starts or steps proposed by the learned potential PET-MAD (12 atoms): 51 s on 8 vCPUs (AMD EPYC).", "HSE06 single points in our DFT code, with a search for lower electronic states, 2 runs (191 to 192 atoms): 3,836 to 10,795 s each on 32 vCPUs (Intel Xeon)."]}